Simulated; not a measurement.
{"formula": "GdNHBr", "space_group": "P6_3mc", "property": "refractive index and optical absorption", "method": {"name": "r²SCAN+rVV10 by independent particles, moved to HSE06's gap, without excitons, local fields, phonons or spin–orbit coupling", "program": "dft", "known_error": "We have no test on magnets, and in our tests on 54 other crystals with direct gaps over 1.2 eV, it missed the refractive index measured below the gap by 3% on average."}, "notes": ["In a magnet one shift for all transitions is crude, and those within an ion's own shell, which colour many such crystals, are missing. r²SCAN+rVV10 misplaces the f levels of Gd, so the transitions from or to them are unreliable.", "The onsets rest on HSE06's gap, which is too narrow in such halides, and leave out excitons, which lower a real edge and so take back part of that error. In our tests on five, that gap lay from 1.5 eV under the measured edge of absorption to 0.3 above it.", "The remaining notes are on the crystal's structure and ground state.", "The gap in r²SCAN+rVV10 is typically 20 to 30% too narrow, by our tests.", "r²SCAN+rVV10 can choose the wrong magnetic order, or give one to a crystal that really has none."], "caution": "Some of these results are doubtful; see the notes after them.", "values": {"refractive_index_at_long_wavelengths": 2.02, "electronic_permittivity": 4.09, "refractive_index_at_589_nm": 2.07, "refractive_index_at_589_nm_by_polarisation": {"across c": 2.11, "along c": 1.99}, "birefringence_at_long_wavelengths": 0.11, "birefringence_at_589_nm": 0.122, "abbe_number": 34, "onset_of_direct_absorption_at_1_per_μm_eV": 5.27, "onset_above_band_gap_eV": 0.09, "onset_of_direct_absorption_at_10_per_μm_eV": 5.4, "direct_absorption_at_589_nm_per_μm": 0, "efficiency_of_an_ideal_solar_cell_0.5_μm_thick_by_direct_absorption_percent": 0.0}, "structure": {"cell": {"a": 3.877, "c": 10.739}, "sites": [["Gd", "2b", "1/3", "2/3", 0], ["N", "2a", 0, 0, 0.0547], ["H", "2a", 0, 0, 0.1503], ["Br", "2b", "1/3", "2/3", 0.3064]], "relaxed_in": "r²SCAN+rVV10", "starting_structure": "a calculated one, made by putting other elements into a structure from the Materials Project or the Crystallography Open Database and relaxing it with the learned potential PET-OMat"}, "ground_state": {"method": "r²SCAN+rVV10", "program": "dft", "energy_above_hull_meV_per_atom": 0, "magnetic_order": "antiferromagnetic"}, "notes_on_the_results": {"notes": ["Every transition is moved up by 1.39 eV, which makes the least direct gap 5.18 eV, as in HSE06. That is also its band gap.", "The transition across r²SCAN+rVV10's least direct gap is weak: its Kane energy 2|p|²/m is 0.14 eV, as a mean over polarisations (0.21 across c and 0.00 along c). That is summed over the 4 transitions within about 0.03 eV of the lowest. The first transition at that point whose mean Kane energy is 1 eV or more lies 1.16 eV higher.", "Some polarisation reaches 1 per μm at 5.23 eV, and at 5.39 eV all of them do, a spread of 0.16 eV. By axis, it is first reached at 5.25 eV across c and 5.39 eV along c.", "Up to 12 eV, the mean ε₂, smoothed by 0.1 eV, has peaks of 5.6 at 6.9 eV, 6.3 at 8.1 eV, 6.9 at 9.5 eV and 4.4 at 11.7 eV.", "The order of its spins splits polarisations that the given structure makes alike, so the spread of the onsets is unsure, and the birefringence may owe something to that order.", "The remaining notes are on the crystal's structure and ground state.", "The crystal's strongest bonds, judged by their lengths, formed layers before its relaxation, and now form a three-dimensional network."]}, "run_times": {"this_property": ["HSE06 single point with band energies (32 atoms, 12 k-points, bands at 7 k-points, spin-polarised): 1.8 min on 16 vCPUs (AMD EPYC).", "r²SCAN+rVV10 single point with independent-particle optics (32 atoms, 144 k-points, 332 bands, k·p interpolation between the k-points, spin-polarised): 4.7 min on 16 vCPUs (AMD EPYC).", "r²SCAN+rVV10 single point with independent-particle optics (32 atoms, 144 k-points, 1 k-point for the optics, 157 empty bands, spin-polarised): 1.8 min on 16 vCPUs (AMD EPYC).", "Together these used 2.2 vCPU-hours."]}}